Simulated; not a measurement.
{"formula": "Cu3SiO4", "space_group": "I-42m", "property": "infrared spectrum", "method": {"name": "PBEsol+U (U = 7 eV on Cu), from the harmonic vibrations at Γ and the Born charges", "program": "dft", "known_error": "In our tests of r²SCAN on 200 measured infrared and Raman lines of 41 crystals, half of the frequencies were within 1.6% and nine in ten within 7%, soft ones worst, but no intensity was compared with a measurement; none of those tests was on a magnet or was in PBEsol+U."}, "notes": ["By symmetry, the optical modes are 2A1 + 2B1, seen in Raman spectra alone; 4B2 + 6E, seen in both Raman and infrared spectra; and A2, seen in neither.", "Only a few kinds of bond are examined in naming a mode's motion, so it may also stretch others.", "The lines are at their harmonic, transverse frequencies. Stability away from Γ wasn't calculated. Intensities are areas, averaged over directions and for a mole of the formula as it's written. A relative one has the largest as 100, and is null where symmetry forbids the line. Brackets give the direction of the field that is absorbed. Only the main shares of the kinetic energy are given.", "HSE06, or a U, can also open a gap in a crystal that is really a metal, and an insulator's response then doesn't apply to it.", "The remaining notes are on the crystal's structure and ground state.", "r²SCAN binds monovalent Cu in oxides too weakly against divalent Cu and the metal, by about 0.1 eV for each Cu atom in our test against measurement. So it makes Cu₂O unstable against CuO and Cu, though the real one is stable.", "Without a U, r²SCAN can turn an insulating oxide or halide with moments into a metal.", "r²SCAN can give a metal moments that are too large, or that the real one lacks, and can choose the wrong order."], "caution": "Some of these results are doubtful; see the notes after them.", "structure": {"cell": {"a": 4.44, "c": 8.912}, "sites": [["Cu", "2a", 0, 0, 0], ["Cu", "4d", 0, 0.5, 0.25], ["Si", "2b", 0, 0, 0.5], ["O", "8i", 0.2137, 0.2137, 0.3947]], "relaxed_in": "r²SCAN", "starting_structure": "a calculated one from the Open Quantum Materials Database"}, "values": {"infrared_active_lines": 10, "strongest_line_cm-1": null}, "ground_state": {"method": "r²SCAN", "program": "dft", "energy_above_hull_meV_per_atom": 144, "magnetic_order": "ferromagnetic", "kind_of_order_is_decided_in_this_method": false}, "notes_on_the_results": {"notes": ["In r²SCAN the gap is under 0.3 eV, so the crystal was relaxed again in PBEsol+U, with a U of 7 eV on Cu. These results are for that crystal, and the structure that is given is the one from which it began. The new cell is 1.1% larger, and its gap on the k-mesh is 0.23 eV. In PBEsol+U the least direct gap is only 0.25 eV, under our limit of 0.3 eV, below which the response to a field may not be converged. So the spectrum's numbers are only as calculated, and none but the number of lines counts as a value.", "The Born charges, as means over directions and each element's atoms, are 1.60 for Cu, 3.43 for Si and −2.06 for O. A line's dipole needn't follow from the mean Born charges, since their principal values run from 1.16 to 2.51 for Cu, from 2.29 to 4.00 for Si and from −2.92 to −1.55 for O.", "The highest longitudinal wave lies at 913 cm⁻¹.", "The stiffness against its softest strain is too small, or too uncertain, to tell whether the structure is mechanically stable.", "The crystal has no gap in r²SCAN, and a separate run found one of 0.63 eV in HSE06.", "The remaining notes are on the crystal's structure and ground state.", "The magnetic order is undecided, since the lowest states are too close to rank with confidence.", "The Cu ions lie on a symmetry axis and, by a rough count from the net moment, may have their d level partly filled, and no run started from a Jahn–Teller distortion that alternates from ion to ion. So r²SCAN could have missed a gap that needs such a distortion, or an order of the orbitals or charges."]}, "run_times": {"this_property": ["PBEsol+U single point, 6 runs (8 atoms, spin-polarised): from 4 s (75 k-points, light settings) to 13 s (512 k-points) on 4 vCPUs (AMD EPYC), summing to 46 s.", "PBEsol+U search for the lowest filling of the orbitals, 2 runs (8 atoms, 32 k-points, spin-polarised, light settings): 3 to 14 s each on 4 vCPUs (AMD EPYC).", "PBEsol+U relaxation (8 atoms, 432 k-points, spin-polarised, 7 steps): 22 s on 4 vCPUs (AMD EPYC).", "PBEsol+U single point with band energies, 2 runs (8 atoms, 400 k-points, spin-polarised): 8 s (bands at 10 k-points) and 20 s (bands at 114 k-points) on 4 vCPUs (AMD EPYC).", "PBEsol+U DFPT Γ-point phonons, permittivity and Born charges with their ground state (8 atoms, 400 k-points, further k-points of its own for the field's response, spin-polarised): 57 s on 16 vCPUs (AMD EPYC).", "PBEsol+U DFPT Γ-point phonons with their ground state (8 atoms, 2,025 k-points, spin-polarised): 2.2 min on 16 vCPUs (AMD EPYC).", "Together these used 58 vCPU-minutes."]}}